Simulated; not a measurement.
{"formula": "Rb2UTe4", "space_group": "I4/mmm", "property": "electric field gradients and quadrupole couplings", "method": {"name": "r²SCAN+rVV10", "program": "dft", "known_error": "In our tests on 74 crystals, none a known magnet or with a U, 83 quadrupole couplings lay typically 10% from the measured ones, but small ones can be far off, and in four salts with nearly degenerate d orbitals Fe's Mössbauer splittings were mostly 1.6 to 3 times too large."}, "notes": ["The gradients are for atoms at rest. Vzz is the tensor's principal value of largest size. A coupling is the size of eQVzz/h, for the isotope's tabulated quadrupole moment Q (Stone, IAEA, INDC(NDS)-0833, 2021). A site's number counts its element's sites in the structure's order.", "Spin–orbit coupling is left out, which can move the gradients at and beside U and Te. In our tests it moved some heavy elements' by next to nothing, and Bi's in Bi₂Se₃ by over half.", "The gradients are those of the magnetic state, whose order, uneven filling of the orbitals or slight distortion can give a site a gradient or an asymmetry that the structure's symmetry forbids. Where it makes a site's atoms differ, the largest is given. An NQR line leaves out the hyperfine field of that order, which would split it.", "The remaining notes are on the crystal's structure and ground state.", "A partly filled 5f shell has several states in r²SCAN, and a calculation can end in one that is up to 0.1 eV per atom above the lowest, with another gap and another ranking of the magnetic orders. In our tests, r²SCAN's volumes for metals with moments on uranium ran from 4% too small to 7% too large.", "DFT can miss strong correlation in the 5f bands of uranium, so the real states at the Fermi level may be quite different.", "r²SCAN+rVV10 can give a metal moments that are too large, or that the real one lacks, and can choose the wrong order."], "caution": "Some of these results are doubtful; see the notes after them.", "structure": {"cell": {"a": 5.842, "c": 18.131}, "sites": [["Rb", "4e", 0, 0, 0.3588], ["U", "2a", 0, 0, 0], ["Te", "4c", 0, 0.5, 0], ["Te", "4e", 0, 0, 0.1585]], "relaxed_in": "r²SCAN+rVV10", "starting_structure": "a calculated one from the Alexandria database"}, "values": {"sites": {"Rb": {"Vzz_1e21_V_per_m2": -0.87, "asymmetry": 0.0, "Vzz_axis": "along c (towards a neighbouring Te)", "isotope": "87Rb", "quadrupole_coupling_size_MHz": 2.81, "highest_NQR_line_MHz": 1.41}, "U": {"Vzz_1e21_V_per_m2": null}, "Te1": {"Vzz_1e21_V_per_m2": -15.6, "asymmetry": 0.78}, "Te2": {"Vzz_1e21_V_per_m2": -12.8, "asymmetry": 0.0}}}, "ground_state": {"method": "r²SCAN+rVV10", "program": "dft", "energy_above_hull_meV_per_atom": 156, "magnetic_order": "antiferromagnetic", "kind_of_order_is_decided_in_this_method": false}, "notes_on_the_results": {"notes": ["In 10²¹ V/m², Vzz comes out as −22.6 (asymmetry 0.00) at U. That isn't given as a value, since the f shell may be partly filled, and this calculation can't be relied on for which of its orbitals are filled.", "At Te1 and Te2, a coarser mesh of k-points may change the gradient by up to a quarter, or by 0.04 × 10²¹ V/m² where it is small.", "The remaining notes are on the crystal's structure and ground state.", "The ground state's moments on uranium are the spins alone, without the orbital moments that spin–orbit coupling brings. The real moments on uranium, and their order, may be quite different, and in many such metals they vanish.", "The magnetic order is undecided, since the lowest states are too close to rank with confidence.", "Spin–orbit coupling takes the ground state's density of states at the Fermi level from 0.24 to 0.50 per eV per atom. So large a change may come from a sharp peak, and is then unreliable."]}, "run_times": {"this_property": ["r²SCAN+rVV10 single point with electric field gradients, 2 runs (14 atoms, spin-polarised): 44 s (144 k-points) and 1.7 min (324 k-points) on 16 vCPUs (Intel Xeon)."]}}